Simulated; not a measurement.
{"material": "amorphous Zr₇₆Y₁₆La₈ oxide", "family": "amorphous high-κ oxides", "design": {"base": "Zr", "second": "La", "second_percent": 8, "third": "Y", "third_percent": 16, "fourth": null, "fourth_percent": 0, "nitrogen": 0}, "nominal_atomic_percent": {"La": 2.78, "O": 65.28, "Y": 5.56, "Zr": 26.39}, "method": "One cell of this glass, which learned potentials quenched from the melt and DFT then relaxed. One cell's values scatter about the glass's. Springs kept the hot anions from pairing. So fast a quench leaves more disorder than a real glass has, and the composition may really crystallise or unmix. VASP then calculated the cells in r²SCAN+rVV10 at one k-point, without spin. A cell counts as relaxed if no force is over 0.15 eV/Å. A learned potential proposes how the ions follow a strain or a field, and directions in which it slides are pinned. That can leave one cell's modulus a fifth too high. The moduli are Voigt's averages, an upper bound. Neighbours are counted within 1.32 times the cation's usual distance to its three nearest anions, and their means are over the cations. The mean bond length averages each kind of bond's median. The formation energy is from the elements' crystals and molecules, whose runs had their own cutoff and k-meshes, with no correction. The electrons' responses are plain r²SCAN's. The spectrum is of independent electrons on a finer mesh, with the empty bands raised by HSE06's shift. Tauc's line is fitted where α is 30,000 to 200,000 per cm, and no gap is given where it ends well below the cells' lowest transitions. The index is at 633 nm, from ε∞ in a finite field, with that spectrum's dispersion.", "check_against_measurements": {"summary": "Against measurements on dense films and bulk glasses of oxides and oxynitrides, this method's mean error, and its root-mean-square error in a change, were: density 1% low and 5% (45 cases); Young's modulus 18% low and 21% (29 cases); index 1% high and 3% (34 cases); dielectric constant κ 3% low and 37% (76 cases); Tauc gap 13% low and 23% (31 cases, and 1 with no value). Over amorphous materials of all sorts, they were 1% high and 2% for 50 bond lengths, and 1% high and 13% for 53 coordination numbers. No formation energy or thermal conductivity was compared.", "properties": {"density": {"bar": "met", "least_change_taken_as_resolved": "12%"}, "Young's modulus": {"bar": "missed, with an error in a change of 21% (23% among films), against a bar of 11% and 64% for predicting no change", "least_change_taken_as_resolved": "26%"}, "refractive index": {"bar": "missed, with an error in a change of 4.1% among films, against a bar of 3.5% and 19% for predicting no change", "least_change_taken_as_resolved": "7%"}, "dielectric constant κ": {"bar": "missed, with an error in a change of 37% (45% among films), against a bar of 15% and 90% for predicting no change", "least_change_taken_as_resolved": "57%"}, "Tauc gap": {"bar": "missed, with an error in a change of 23%, against a bar of 9% and 39% for predicting no change", "least_change_taken_as_resolved": "26%"}, "mean bond length": {"bar": "missed, with an error in a change of 2.7% among films, against a bar of 2% and 22% for predicting no change", "least_change_taken_as_resolved": "4%"}, "mean coordination number": {"bar": "missed, with an error in a change of 13% (15% among films), against a bar of 10% and 69% for predicting no change", "least_change_taken_as_resolved": "17%"}}}, "known_limit": "In the comparison with measurements, five of nine films with much La or Zr had a calculated κ of 1.6 to 1.8 times the measured one, though two of LaLuO₃ had a third too little. So a rise in κ that comes from adding either may not be real.", "atoms_in_the_cell": {"La": 3, "O": 64, "Y": 5, "Zr": 26}, "density_g_per_cm3": 5.465, "youngs_modulus_gpa": 133.462, "mean_coordination": 6.265, "mean_bond_length_angstrom": 2.174, "formation_energy_ev_per_atom": -3.729, "static_dielectric_constant": 21.102, "refractive_index": 2.129, "tauc_gap_ev": 5.268, "bulk_modulus_gpa": 110.616, "shear_modulus_gpa": 51.375, "electronic_dielectric_constant": 4.385, "hse06_gap_between_levels_at_gamma_ev": 5.109, "failures": [], "structure_from_the_learned_potential": {"cubic_cell_side_angstrom": 10.914, "positions_angstrom": {"La": [[10.814, 3.224, 6.682], [7.431, 5.161, 9.982], [10.081, 8.264, 4.42]], "O": [[0.801, 9.236, 6.028], [6.695, 4.858, 4.674], [2.744, 5.01, 3.139], [8.189, 6.99, 4.203], [0.742, 3.497, 4.406], [9.179, 5.683, 0.95], [0.269, 3.028, 9.438], [9.26, 7.504, 6.811], [5.293, 6.719, 3.323], [2.031, 4.679, 10.425], [9.635, 4.875, 3.468], [0.364, 0.918, 5.889], [6.496, 5.74, 7.624], [2.736, 8.236, 4.337], [4.831, 0.311, 9.72], [0.691, 1.337, 2.981], [5.875, 9.425, 0.534], [3.234, 1.015, 3.747], [4.441, 8.972, 2.482], [7.163, 2.757, 7.526], [0.816, 9.739, 3.327], [9.613, 5.423, 9.009], [8.901, 8.019, 10.048], [2.255, 0.492, 8.826], [8.843, 4.583, 6.311], [2.561, 10.225, 0.854], [3.795, 5.922, 5.755], [10.848, 9.44, 8.627], [9.112, 1.113, 2.177], [6.216, 5.17, 1.349], [2.878, 8.831, 9.242], [5.784, 9.227, 8.246], [9.187, 2.347, 4.933], [0.387, 6.739, 10.525], [8.263, 10.008, 7.845], [9.806, 1.343, 7.926], [4.396, 2.91, 8.553], [0.464, 3.838, 1.714], [3.422, 7.138, 0.648], [1.256, 6.906, 8.021], [3.205, 0.122, 6.143], [0.316, 9.079, 0.672], [5.708, 10.109, 4.623], [6.25, 3.119, 10.468], [4.677, 3.263, 2.946], [3.85, 8.478, 6.747], [8.637, 10.135, 5.289], [9.188, 9.388, 2.325], [6.657, 1.526, 4.626], [7.796, 3.399, 2.577], [2.084, 3.686, 7.449], [9.021, 3.374, 10.749], [5.973, 7.164, 9.972], [3.796, 5.959, 8.532], [7.714, 0.782, 9.91], [5.552, 0.522, 7.056], [3.471, 1.952, 0.687], [0.103, 0.661, 10.867], [6.304, 7.9, 6.066], [7.525, 7.447, 1.627], [5.973, 0.948, 1.877], [4.638, 3.241, 5.619], [0.725, 6.429, 5.2], [0.242, 7.089, 2.486]], "Y": [[2.217, 8.396, 2.111], [2.468, 2.588, 9.639], [7.277, 9.496, 9.824], [2.451, 2.75, 2.471], [7.518, 10.905, 3.202]], "Zr": [[5.26, 7.268, 7.993], [1.639, 0.063, 4.724], [7.823, 6.253, 6.057], [4.451, 0.015, 0.828], [3.849, 4.299, 7.218], [0.753, 5.323, 3.513], [6.134, 1.815, 8.932], [4.567, 4.947, 4.079], [1.359, 10.002, 9.99], [4.71, 1.211, 5.117], [10.087, 10.505, 7.019], [6.869, 9.871, 6.453], [4.712, 8.312, 4.459], [2.399, 6.555, 9.923], [7.832, 5.584, 2.7], [9.932, 2.826, 3.129], [7.477, 3.143, 5.591], [6.129, 3.008, 1.574], [3.847, 10.307, 8.006], [10.699, 10.782, 1.856], [9.665, 7.686, 1.011], [9.583, 1.71, 9.897], [2.031, 7.555, 6.244], [10.22, 7.269, 8.598], [10.769, 4.607, 10.738], [5.508, 7.51, 1.184]]}}, "structure_relaxed_by_dft": {"cubic_cell_side_angstrom": 10.896, "positions_angstrom": {"La": [[10.788, 3.21, 6.682], [7.422, 5.163, 9.955], [10.078, 8.265, 4.41]], "O": [[0.818, 9.219, 6.025], [6.683, 4.874, 4.66], [2.745, 5.008, 3.122], [8.2, 6.978, 4.164], [0.751, 3.484, 4.401], [9.166, 5.656, 0.95], [0.271, 3.011, 9.431], [9.252, 7.503, 6.789], [5.271, 6.734, 3.312], [2.042, 4.656, 10.412], [9.619, 4.85, 3.461], [0.359, 0.914, 5.876], [6.51, 5.753, 7.616], [2.717, 8.231, 4.326], [4.811, 0.302, 9.717], [0.684, 1.336, 2.986], [5.89, 9.421, 0.56], [3.231, 0.985, 3.706], [4.411, 8.985, 2.462], [7.174, 2.766, 7.553], [0.809, 9.714, 3.314], [9.603, 5.394, 8.979], [8.875, 7.973, 10.019], [2.244, 0.484, 8.8], [8.82, 4.582, 6.286], [2.525, 10.232, 0.864], [3.794, 5.93, 5.743], [10.824, 9.403, 8.613], [9.097, 1.113, 2.139], [6.153, 5.15, 1.385], [2.875, 8.8, 9.219], [5.774, 9.234, 8.222], [9.157, 2.346, 4.935], [0.393, 6.724, 10.5], [8.247, 9.989, 7.836], [9.773, 1.332, 7.911], [4.39, 2.926, 8.567], [0.462, 3.821, 1.705], [3.416, 7.124, 0.648], [1.26, 6.867, 8.002], [3.202, 0.171, 6.132], [0.315, 9.05, 0.664], [5.677, 10.107, 4.609], [6.248, 3.128, 10.448], [4.669, 3.217, 3.01], [3.848, 8.485, 6.716], [8.63, 10.12, 5.271], [9.162, 9.37, 2.3], [6.683, 1.488, 4.667], [7.759, 3.371, 2.581], [2.086, 3.654, 7.418], [8.994, 3.373, 10.731], [5.954, 7.174, 9.953], [3.799, 5.954, 8.504], [7.694, 0.768, 9.908], [5.541, 0.55, 7.047], [3.507, 1.965, 0.701], [0.101, 0.648, 10.832], [6.3, 7.903, 6.034], [7.509, 7.406, 1.599], [5.951, 0.947, 1.914], [4.692, 3.254, 5.632], [0.722, 6.423, 5.185], [0.231, 7.071, 2.478]], "Y": [[2.198, 8.371, 2.107], [2.469, 2.573, 9.632], [7.262, 9.466, 9.81], [2.448, 2.746, 2.468], [7.52, 10.878, 3.179]], "Zr": [[5.258, 7.274, 7.971], [1.641, 0.053, 4.719], [7.813, 6.258, 6.027], [4.443, 10.888, 0.871], [3.849, 4.292, 7.215], [0.751, 5.308, 3.504], [6.116, 1.805, 8.931], [4.567, 4.952, 4.065], [1.357, 9.972, 9.966], [4.709, 1.227, 5.076], [10.07, 10.48, 7.005], [6.86, 9.891, 6.433], [4.696, 8.315, 4.462], [2.401, 6.529, 9.901], [7.822, 5.559, 2.69], [9.903, 2.808, 3.137], [7.438, 3.149, 5.604], [6.086, 3.002, 1.568], [3.84, 10.306, 7.984], [10.693, 10.768, 1.839], [9.636, 7.67, 1.006], [9.553, 1.704, 9.883], [2.038, 7.529, 6.235], [10.211, 7.248, 8.575], [10.75, 4.595, 10.722], [5.48, 7.501, 1.185]]}}, "run_times": ["melt and quench on the learned potential PET-MAD-S 1.6 (with VASP's single points, to correct its pressure), 6 runs (98 atoms): 3,653 to 5,943 s each on 4 vCPUs (Intel Xeon).", "r²SCAN+rVV10 relaxation in VASP, 6 runs (98 atoms): 468 to 2,687 s each on 16 vCPUs (AMD EPYC, Intel Xeon).", "r²SCAN response to a field in VASP, 4 runs (98 atoms): 1,773 to 4,096 s each on 16 vCPUs (AMD EPYC, Intel Xeon).", "r²SCAN+rVV10 force constants in VASP, 4 runs (98 atoms): 540 to 1,852 s each on 16 vCPUs (AMD EPYC, Intel Xeon).", "r²SCAN+rVV10 elastic constants in VASP, 6 runs (98 atoms): 884 to 1,646 s each on 16 vCPUs (AMD EPYC, Intel Xeon).", "HSE06 levels in VASP, 4 runs (98 atoms): 309 to 1,028 s each on 16 vCPUs (AMD EPYC).", "r²SCAN optical spectrum in VASP, 4 runs (98 atoms): 950 to 1,566 s each on 16 vCPUs (AMD EPYC)."]}